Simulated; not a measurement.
{"formula": "Mg2ZnGa5", "space_group": "Pbam", "property": "optical response and colour of a metal", "method": {"name": "r²SCAN", "program": "dft", "known_error": "In our tests on 21 metals, its reflectance near 633 nm missed the measured one by 4 percentage points in the median, but by 19 to 28 in copper, TiN and AuAl₂, and in an earlier test by 38 in VN."}, "notes": ["The spectrum is that of independent particles, without local fields or spin–orbit coupling. The free electrons' damping isn't calculated, but taken as 0.1 eV. The transitions between bands are smeared by 0.1 eV, and their lifetimes, which would smooth peaks and dips, are left out.", "A reflectance is a flat surface's at normal incidence, and the colour is that of its mirror reflection in daylight. They and ε are means over polarisations. The film is free-standing and has that mean ε, and the sunlight is AM1.5G. The sphere is far smaller than the wavelength, and a value for a range is a mean over photon energy.", "The lowest plasmon is taken as the first energy at which ε₁ rises through zero with an ε₂ under 2, or under 5 if that zero is sharp. The strongest peak of energy loss can lie far higher. Over 8 eV ε₁ often grazes zero, so the plasmon can be many eV wide, and another zero could have counted. Its energy hasn't been tested against measurement."], "structure": {"cell": {"a": 5.812, "b": 11.597, "c": 4.11}, "sites": [["Mg", "4g", 0.2446, 0.3739, 0], ["Zn", "2b", 0, 0, 0.5], ["Ga", "2d", 0, 0.5, 0.5], ["Ga", "4g", 0.243, 0.1215, 0], ["Ga", "4h", 0.0029, 0.2448, 0.5]], "relaxed_in": "r²SCAN", "starting_structure": "a calculated one from the Alexandria database"}, "values": {"unscreened_plasma_energy_of_free_electrons_eV": 8.75, "least_unscreened_plasma_energy_over_polarisations_eV": 8.26, "polarisation_of_plasmon_and_onset": "none, as they are those of the mean ε", "lowest_plasmon_eV": 13.6, "interband_onset_eV": null, "reflectance_percent": {"450 nm": 86, "550 nm": 88, "633 nm": 90, "650 nm": 90}, "permittivity_at_633_nm": {"ε1": -47, "ε2": 20}, "interband_ε2": {"0.5 eV": 165, "0.75 eV": 87, "1 eV": 65, "1.25 eV": 76, "1.5 eV": 48, "2 eV": 17, "3 eV": 8.1, "5 eV": 1.9}, "plasmonic_quality_−ε1/ε2_at_633_nm": 2.4, "colour_CIELAB": {"L*": 95, "a*": 1, "b*": 2, "C*": 2}, "sunlight_absorbed_by_an_opaque_piece_percent": 12, "daylight_through_a_10_nm_film_percent": 12, "width_of_hyperbolic_range_eV": 0.0, "absorption_of_a_small_sphere_in_water_um2_per_um3": {"400 to 700 nm": 4.2, "700 to 1350 nm": 1.0}, "mean_interband_ε2_from_800_to_2500_nm": 80}, "ground_state": {"method": "r²SCAN", "program": "dft", "energy_above_hull_meV_per_atom": 78, "magnetic_order": "none"}, "notes_on_the_results": {"notes": ["The free electrons' plasma energy is 8.75 eV (8.8 along a, 8.3 along b and 9.1 along c). With the transitions between bands, the lowest plasmon lies at 13.60 eV, where the mean ε₁ rises through zero and ε₂, with the free electrons' part, is 0.14.", "The mean ε₂ of the transitions between bands is already over 1 at 0.3 eV, the lowest energy that is looked at, so no onset is given. A clear window, in which it stays under 1 just above the plasmon, is looked for only where the plasmon lies under 5 eV.", "The absorption of a small sphere of it in water has no strong, clear peak between 0.5 and 5 eV, but rises to 46 μm² per μm³ by 5 eV. The sphere's plasmon needs ε₁ near −3.5 and a small ε₂."]}, "run_times": {"this_property": ["r²SCAN single point with independent-particle optics (16 atoms, 216 k-points, 183 bands, k·p interpolation between the k-points): 5.4 min on 4 vCPUs (AMD EPYC)."]}}